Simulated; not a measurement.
{"formula": "BiMn2O5", "space_group": "Pbam", "property": "relaxed structure and ground state", "method": {"name": "BLYP", "program": "dft", "in_general": "The crystal is relaxed with density functional theory in a plane-wave PAW code, using BLYP, a GGA functional, with spin. DFT starts from a learned potential's guess (PET-MAD or PET-OMat) where that lies near the starting structure, and from the starting structure too where the guess goes far. A few collinear magnetic orders are tried wherever a moment survives, and the relaxation keeps the starting symmetry unless such an order lowers it. All this is at 0 K, for perfectly ordered crystals, without zero-point energy, spin–orbit coupling, a Hubbard U or long-range dispersion forces.", "caveats": ["Spin–orbit coupling, which is left out, may narrow or close this gap. In our tests on 266 insulators with bismuth, pooled over methods from PBE and r²SCAN to hybrids and G₀W₀, it took 0.45 eV off the gap in the median, and up to 1.7."]}, "caution": "Some of these results are doubtful; see the notes after them.", "structure": {"cell": {"a": 7.735, "b": 8.675, "c": 5.834}, "sites": [["Bi", "4g", 0.1614, 0.3335, 0], ["Mn", "4e", 0, 0, 0.262], ["Mn", "4h", 0.0994, 0.6463, 0.5], ["O", "4f", 0, 0.5, 0.2877], ["O", "4g", 0.1515, 0.0545, 0], ["O", "4h", 0.1459, 0.0716, 0.5], ["O", "8i", 0.1098, 0.7981, 0.2563]], "relaxed_in": "BLYP", "starting_structure": "a measured one from the Crystallography Open Database", "before_relaxation": {"space_group": "Pbam", "cell": {"a": 7.54, "b": 8.534, "c": 5.766}, "sites": [["Bi", "4g", 0.1597, 0.3357, 0], ["Mn", "4e", 0, 0, 0.262], ["Mn", "4h", 0.093, 0.646, 0.5], ["O", "4f", 0, 0.5, 0.281], ["O", "4g", 0.147, 0.075, 0], ["O", "4h", 0.147, 0.082, 0.5], ["O", "8i", 0.114, 0.824, 0.25]]}}, "values": {"volume_Å3_per_atom": 12.23, "density_g_per_cm3": 6.77, "formation_energy_eV_per_atom": -1.675, "band_gap_eV": 0.83, "least_direct_gap_eV": 0.85, "magnetic_order": "antiferromagnetic", "net_spin_moment_μB_per_formula_unit": 0.0, "largest_atomic_spin_moment_μB": 3.02}, "measured": ["Measured at an unlisted temperature: a = 7.540 Å, b = 8.534 Å and c = 5.766 Å (Niizeki and Wachi, Zeitschrift für Kristallographie 127, 173, 1968; COD 9008146). The relaxed volume is 5.5% larger. In the measured cell, the relaxed fractional coordinates put every atom within 0.23 Å of its measured place. One Mn atom's nearest neighbours in the measured crystal include O at 1.73 Å, and in the relaxed one those two lie 1.95 Å apart."], "notes_on_the_results": {"notes": ["Relaxed BiMn₂O₅: space group Pbam, 32 atoms in the primitive cell, 12.23 Å³ per atom, 6.77 g/cm³", "Neighbours: Bi has 8 O at 2.34 to 2.82 Å. Mn1 has 6 O (2 at 1.89, 2 at 1.95 and 2 at 1.98 Å) [MnO₆ octahedron, angles 79 to 98°]. Mn2 has 5 O (2 at 1.93, 2 at 1.94 and 1 at 2.07 Å) [MnO₅ square pyramid]. O1 and O2 have 2 Mn at 1.93 to 1.98 Å (100 to 101° apart) and 2 Bi at 2.40 to 2.54 Å. O3 has 3 Mn (2 at 1.89 and 1 at 2.07 Å). O4 has 2 Mn at 1.94 and 1.95 Å (125° apart) and 2 Bi at 2.34 and 2.82 Å. The shortest Mn–Mn distance is 2.78 Å, Bi–Mn 3.36 Å and Bi–Bi 3.82 Å.", "DFT ends in this structure both from the starting structure and from a learned potential's guess.", "Formation energy: −1.675 eV per atom, from rhombohedral Bi (space group R-3m), α-Mn (space group I-43m, taken as ferrimagnetic, unlike the real metal) and O₂ molecules.", "Magnetism: antiferromagnetic, with no net moment. Spins are parallel out to 2.78 Å, and opposed in all of the Mn2–Mn2 pairs at 2.97 Å and in all of the Mn1–Mn1 pairs at 3.06 Å. The moments within atomic spheres, whose radii are about 0.4 of each atom's shortest bond and so grow with it, are Mn1 ±2.26; Mn2 ±3.02 and ±2.98; O3 ±0.04; O4 0.00 μB.", "This is the lowest state found from 50 collinear starts. On the structure relaxed from parallel spins, rougher runs with fewer k-points give the states these energies in meV per Mn, by the share of pairs that are opposed: this order (none of Mn1–Mn1 at 2.81 Å, all of Mn2–Mn2 at 2.98 Å, all of Mn1–Mn1 at 3.06 Å and all of Mn1–Mn2 at 3.68 Å), −54; all of Mn1–Mn1 at 2.81 Å, all of Mn2–Mn2 at 2.98 Å, none of Mn1–Mn1 at 3.06 Å, half of Mn1–Mn2 at 3.68 Å and none of Mn2–Mn2 at 4.27 Å, −45; all of Mn1–Mn1 at 2.81 Å, all of Mn2–Mn2 at 2.98 Å, none of Mn1–Mn1 at 3.06 Å, half of Mn1–Mn2 at 3.68 Å and all of Mn2–Mn2 at 4.27 Å, −45; parallel, 0. With each relaxed and with the full k-points, this state lies 63 meV per Mn below parallel spins. The list leaves out further states, from −43 up.", "This order shifts atoms by up to 0.01 Å, which is averaged out in the structure above.", "Band gap (BLYP): 0.83 eV, indirect. The least direct gap is 0.85 eV. That is in the zone of the magnetic cell, which is twice as large as the crystal's primitive cell and folds its bands. Spin–orbit coupling, which is left out, may narrow or close this gap. In our tests on 266 insulators with bismuth, pooled over methods from PBE and r²SCAN to hybrids and G₀W₀, it took 0.45 eV off the gap in the median, and up to 1.7."]}, "run_times": {"this_calculation": ["The learned potential PET-OMat, first guess at the structure, which DFT may not use (32 atoms): 13 s on 4 vCPUs (AMD EPYC).", "BLYP single point, 12 runs (32 atoms, spin-polarised): from 23 s (24 k-points) to 50 s (36 k-points, light settings) on 4 vCPUs (AMD EPYC), summing to 7.1 min.", "BLYP single point, 49 runs (spin-polarised): from 8 s (32 atoms, 36 k-points, light settings) to 1.7 min (64 atoms, 75 k-points) on 16 vCPUs, summing to 19 min.", "BLYP relaxation, 6 runs (spin-polarised): from 19 s (32 atoms, 48 k-points, 7 steps) to 74 s (32 atoms, 48 k-points, 6 steps) on 16 vCPUs, summing to 4.7 min.", "BLYP single point with band energies, 2 runs (64 atoms, 75 k-points, spin-polarised): 2.1 min (bands at 14 k-points) and 6.4 min (bands at 57 k-points) on 16 vCPUs.", "Together these used 9.1 vCPU-hours."]}}